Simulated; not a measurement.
{"formula": "LaY3Cr4O12", "space_group": "Pm", "property": "altermagnetism and spin splitting", "method": {"name": "r²SCAN+U (U = 1 eV on Cr)", "program": "dft", "known_error": "Its classing of a given order agreed with a second analysis for all 137 antiferromagnets in our tests, and r²SCAN overstated the largest splitting by 40% in the one metal that we set against photoemission (Yang et al., arXiv:2405.12575)."}, "notes": ["A mean splitting is over a k-mesh with points where symmetry allows no splitting, which in our tests made it typically 5% too low, and can hide most of a small one.", "The remaining notes are on the crystal's structure and ground state.", "In our tests on oxides, the gap in r²SCAN with a U missed measured ones by 0.5 eV on average, and was about as often too wide as too narrow.", "r²SCAN+U can choose the wrong magnetic order, or give one to a crystal that really has none."], "structure": {"cell": {"a": 5.317, "b": 7.621, "c": 5.53, "beta": 90.06}, "sites": [["La", "1a", 0.0008, 0, -0.0003], ["Y", "1a", 0.4741, 0, 0.5125], ["Y", "1b", 0.5067, 0.5, 0.3907], ["Y", "1b", 0.9749, 0.5, 0.8854], ["Cr", "2c", 0.4898, 0.2542, 0.9523], ["Cr", "2c", 0.9928, 0.2534, 0.4504], ["O", "1a", 0.5647, 0, 0.9167], ["O", "1a", 0.8883, 0, 0.4368], ["O", "1b", 0.0952, 0.5, 0.4832], ["O", "1b", 0.3853, 0.5, 0.9903], ["O", "2c", 0.1961, 0.209, 0.7428], ["O", "2c", 0.3006, 0.2021, 0.2573], ["O", "2c", 0.6933, 0.3063, 0.6559], ["O", "2c", 0.7929, 0.3066, 0.1527]], "relaxed_in": "r²SCAN+U (U = 1 eV on Cr)", "starting_structure": "a guess, made by putting other elements into another crystal's structure, and relaxing or resizing it with learned potentials"}, "values": {"is_altermagnet": true, "largest_spin_moment_within_a_sphere_μB": 2.37, "wave_type": "d", "mean_splitting_in_the_top_1_eV_of_filled_states_eV": 0.018, "mean_splitting_in_the_bottom_1_eV_of_empty_states_eV": 0.013, "largest_splitting_in_those_filled_states_eV": 0.117, "is_clearly_below_other_sorts_of_order": true, "best_other_order_less_best_altermagnet_meV_per_magnetic_atom": 1.8}, "ground_state": {"method": "r²SCAN+U", "program": "dft", "energy_above_hull_meV_per_atom": 13, "magnetic_order": "antiferromagnetic"}, "notes_on_the_results": {"notes": ["In the calculated order, spins are opposed in all of the Cr1–Cr1 pairs at 3.75 Å and in all of the Cr2–Cr2 pairs at 3.76 Å. An element's sites are numbered as they come in the structure. The real crystal's pattern can be another.", "It is an altermagnet, of d-wave type. No translation or inversion takes one spin's atoms to the other's, but a mirror does. So the two spins' bands are split, with a sign that changes across two surfaces through Γ. Of the orders that were searched, the best that isn't an altermagnet lies 1.8 meV per Cr higher. That compares the best order of each sort on the structure and k-points of the search's rougher runs, and so leaves out what each gains by relaxing. An order that alternates from cell to cell is no altermagnet. For each of the 7 distinct ways to double the cell, the one that is most like this order was also run, with no atom moved from this order's own relaxed structure. The lowest of those, which alternates across the (010) planes, lies 7.6 meV per Cr higher. The energy that is given for the best other order counts the lowest of the doubled cells too.", "The splittings leave out spin–orbit coupling, and are between each band and the same band of the other spin at its k-point. The largest splitting found in the top 1 eV of the filled states is 0.12 eV, between −0.37 and −0.25 eV from the valence top, at a point near k = (0.2, 0.25, 0). Bands are paired in order of energy, which understates a splitting where they cross. Here k is in the reciprocal axes of the conventional cell."]}, "run_times": {"this_property": ["r²SCAN+U single point, 8 runs (spin-polarised): from 33 s (20 atoms, 96 k-points) to 61 s (40 atoms, 48 k-points) on 16 vCPUs (AMD EPYC), summing to 6.6 min."]}}